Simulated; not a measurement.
{"property": "migration barrier of a dopant or an impurity", "host": "CoSi2", "host_structure": "fluorite-type", "guest": "Sn", "defect": "Sn on a site of Co, paired with a vacancy of Co", "definition": "The highest point of the lowest path that was found on which the guest can travel without end in at least one direction, counted from the defect's lowest form (a form is a relaxed local minimum). As for diffusion in equilibrium, the path needn't pass through that form, though a guest that starts there has to get out of it first. In r²SCAN that form isn't the plain pair here, but the same atoms rearranged: Sn 0.4 Å from a site of Si, with a site of Co empty 2.3 Å from its own, and a host atom on another element's site. Only paths on which the vacancy stays within 5.2 Å of the guest's site count, so the path has any way that the vacancy needs round the guest as well as their exchange. At most one host atom may be on a site of another element, and it has to stay near the guest. It leaves out the energy to form the vacancy.", "method": "Plane-wave PAW DFT in our DFT code, on the host's r²SCAN lattice, with the supercell fixed and all atoms free. Forms were relaxed from many starts and joined by climbing-image elastic bands, in r²SCAN at 420 eV, in 96 sites with 2×2×2 k-points. In all it took 38 relaxations and 57 bands in r²SCAN. r²SCAN's barrier is from single points on the deciding structures, at 520 eV with 5×5×5 k-points. It has no spin polarisation. There is no zero-point, thermal, spin–orbit or added dispersion term.", "known_errors": "r²SCAN missed 10 measured activation energies of solutes in Cu and Al by 0.23 eV on average (at worst 0.56 too low). No other host was checked. The search can miss a lower form or path. A second one, with other random starts and twice the effort, moved 3 of 97 barriers by over 0.1 eV. VASP, on the same structures, came within 0.02 eV of 18 r²SCAN barriers of closed-shell defects in hosts with a gap, on average, and 0.11 at worst.", "doubts": ["Some of these results are doubtful; see the notes after them."], "migration_barrier_eV": {"r2SCAN": 3.12}, "r2SCAN_barrier_is_for_travel": "in all three dimensions", "directions": {"about": "These are r²SCAN's as relaxed, and those by extent count from form A. Directions and planes are in the conventional cell, and stand for their equivalents, which together may span more dimensions than one path does. All but the lowest had a lighter search, and so are upper bounds.", "r2SCAN_barriers_by_extent_of_travel_eV": {"in all three dimensions": 3.17}, "r2SCAN_top_of_the_lowest_path_over_the_lowest_pair_with_no_antisite_eV": 2.04}, "path": {"about": "Structures and energies here are r²SCAN's as relaxed, before the final single points, and energies count from form A. A letter stands for all of a form's copies by symmetry, and a hop may be taken either way. Up to five of the lowest forms are listed, with those on the path. Other atoms than those named may lie well off their sites.", "forms": {"A": {"r2SCAN_energy_eV": 0.0, "is": "Sn 0.4 Å from a site of Si, with a site of Co empty 2.3 Å from its own, and a host atom on another element's site. Nearest to the guest are 2 Co at 2.48 Å, 4 Si at 2.61 to 2.65 Å and 3 Si at 2.90 to 3.03 Å."}, "B": {"r2SCAN_energy_eV": 1.13, "is": "Sn on a site of Co, with a site of Co empty 3.8 Å from its own. Nearest to the guest are 8 Si at 2.60 to 2.64 Å."}, "C": {"r2SCAN_energy_eV": 1.58, "is": "Sn 0.5 Å from a site of Si, with a site of Co empty 2.3 Å from its own, and a host atom on another element's site. Nearest to the guest are 4 Si at 2.47 to 2.71 Å, 2 Co at 2.51 to 2.58 Å and 2 Si at 2.93 to 3.05 Å."}, "D": {"r2SCAN_energy_eV": 1.7, "is": "Sn 0.4 Å from a site of Si, with a site of Co empty 2.3 Å from its own, and a host atom on another element's site. Nearest to the guest are 2 Co at 2.48 to 2.49 Å, 4 Si at 2.61 to 2.62 Å and 3 Si at 2.88 to 3.01 Å."}, "E": {"r2SCAN_energy_eV": 1.81, "is": "Sn on a site of Si, with a site of Co empty 2.3 Å from its own, and a host atom on another element's site. Nearest to the guest are 2 Co at 2.45 to 2.50 Å, 4 Si at 2.57 to 2.64 Å and 3 Si at 2.92 to 2.93 Å."}, "F": {"r2SCAN_energy_eV": 2.71, "is": "Sn 0.7 Å from a site of Si, with a site of Co empty 2.3 Å from its own, and a host atom on another element's site. Nearest to the guest are 1 Co at 2.53 Å, 5 Si at 2.54 to 2.72 Å and 1 Co at 2.76 Å."}}, "hops": [{"hop": 1, "between": ["B", "A"], "largest_moves": "Si by 2.0 Å and Sn by 1.8 Å", "r2SCAN_energies_along_it_eV": [1.13, 1.33, 1.5, 1.36, 0.94, 0.51, 0.15, 0.0]}, {"hop": 2, "between": ["A", "C"], "largest_moves": "Co by 2.7 Å", "r2SCAN_energies_along_it_eV": [0.0, 0.38, 1.31, 2.71, 3.17, 2.79, 2.13, 1.76, 1.58], "is_the_highest": true}, {"hop": 3, "between": ["C", "F"], "largest_moves": "Si by 1.8 Å", "r2SCAN_energies_along_it_eV": [1.58, 1.87, 2.47, 2.82, 2.75, 2.71]}, {"hop": 4, "between": ["A", "A"], "largest_moves": "Si by 2.4 Å, Si by 2.4 Å and Sn by 0.8 Å", "r2SCAN_energies_along_it_eV": [0.0, 0.27, 1.02, 1.63, 1.77, 1.62, 1.01, 0.27, 0.0]}], "a_sequence_of_hops_that_repeats": [1, 1, 2, 3, 3, 2, 4], "at_the_highest_saddle": "Nearest to the guest are 2 Co at 2.47 to 2.50 Å, 4 Si at 2.49 to 2.72 Å and 1 Si at 3.08 Å."}, "r2SCAN_as_relaxed_by_sites_in_the_supercell_eV": {"96": 3.17}, "structures": {"about": "The cells are the host's r²SCAN ones. The atoms are those within 4.5 Å of the guest, in Å from it, as r²SCAN relaxed them. The saddle needn't lie beside the lowest form.", "space_group": "Fm-3m (225)", "conventional_cell_ang": [[5.315, 0.0, 0.0], [0.0, 5.315, 0.0], [0.0, 0.0, 5.315]], "supercell_ang": [[0.0, -10.63, 0.0], [-10.63, 0.0, 0.0], [0.0, 0.0, -10.63]], "lowest_form": ["Sn 0.00 0.00 0.00", "Co 1.10 1.61 -1.53", "Co -1.61 -1.10 -1.53", "Si 2.57 0.34 -0.29", "Si -0.34 -2.57 -0.28", "Si -0.21 0.21 2.60", "Si -1.67 1.67 1.18", "Si -0.27 0.27 -2.88", "Si -0.18 3.01 -0.28", "Si -3.01 0.18 -0.28", "Si 2.38 -2.38 -0.22", "Si 2.44 0.27 2.49", "Si -0.27 -2.44 2.49", "Si 2.41 0.27 -2.88", "Si -0.27 -2.41 -2.88", "Si 2.43 2.96 -0.19", "Si -2.96 -2.43 -0.19", "Si -0.18 3.02 2.56", "Si -3.02 0.18 2.56", "Si -2.92 0.26 -2.87", "Si -0.26 2.92 -2.87", "Si 2.34 -2.34 2.45", "Co 3.73 -1.07 -1.52", "Co 1.07 -3.73 -1.52", "Co 3.71 1.57 1.15", "Co -1.57 -3.71 1.15", "Co 1.06 1.57 3.76", "Co -1.57 -1.06 3.76", "Si -3.04 3.04 -0.29", "Co 1.07 -1.07 -4.18", "Si 2.40 -2.40 -2.87"], "highest_saddle": ["Sn 0.00 0.00 0.00", "Co -1.65 0.49 -1.76", "Si -0.23 -2.47 -0.21", "Co 1.01 1.68 -1.56", "Si -0.20 0.33 2.54", "Si 2.55 0.43 -0.31", "Si -1.64 1.82 1.18", "Si -3.07 0.31 -0.13", "Si -0.02 0.39 -3.12", "Si -0.22 3.13 -0.32", "Si 2.43 -2.30 -0.26", "Si -0.25 -2.35 2.47", "Si 2.42 0.38 2.41", "Si -0.24 -2.27 -2.95", "Si -2.97 -2.33 -0.21", "Si 2.44 0.36 -2.93", "Si 2.40 3.04 -0.25", "Si -3.01 0.28 2.49", "Si 2.32 -2.26 2.36", "Co 1.05 -3.57 -1.57", "Si -0.18 3.15 2.56", "Co -1.58 -3.59 1.08", "Co -1.57 -0.96 3.70", "Co 3.73 -0.97 -1.56", "Co 1.07 1.68 3.72", "Co 3.73 1.68 1.07", "Si -0.27 3.06 -2.91", "Si -3.00 3.17 -0.31", "Si 2.44 -2.32 -2.93", "Si -2.95 -2.34 2.45"]}, "notes_on_the_results": {"doubts": ["In r²SCAN the search met a form with two or more host atoms on other elements' sites, 1.5 eV under the path's top. It doesn't follow such forms, and a path through them could be lower."]}, "warnings_in_any_run_including_those_set_aside": {"cutoff_below_recommended": "The cutoff of 420 eV is below the recommended 500 eV.", "neb_end_point": "The last end point is at least 1.112 eV higher than another geometry on the same side of the energy maximum, so the barrier from this end point is underestimated."}, "run_times": ["a stretch of the search, which is many r²SCAN relaxations and elastic bands, in our DFT code, 5 runs (95 atoms): 1,640 to 6,785 s each on 16 vCPUs (AMD EPYC).", "r²SCAN single point, at the higher cutoff and on the finer mesh, in our DFT code, 6 runs (95 atoms): 235 to 284 s each on 16 vCPUs (AMD EPYC)."]}